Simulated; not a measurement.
{"material": "Fm-3m Au(111) on I4/mmm TiAl₃(101)", "family": "joints between two conductors", "design": {"substrate": "TiAl3", "film": "Au", "fit": 1}, "method": "One abrupt interface between two stoichiometric slabs in vacuum, at 0 K, with the film strained to the substrate. Indices are on the axes of each space group's standard setting. Each crystal was relaxed beforehand in r²SCAN+rVV10 in VASP. The learned potential PET-MAD ranked its faces and endings, and with D3 chose the arrangement, and but for magnetic metals and some other magnets set the film's thinning and inner displacements and each slab's far face, which DFT holds as they are. r²SCAN+rVV10 in our DFT code (PAW, 480 eV, dipole correction) relaxed up to 6 Å on each side of the interface, and the same atoms of each slab alone, for up to three pairs of endings. The values are those of the pair with the highest work of separation less the cost of its two cuts, which is the potential's less what the bare slabs gain in DFT.", "check_against_measurements": {"summary": "The works were compared with published values for 30 pairs. The 6 pairs of solid elements, whose values rest on estimated surface energies, were 0.27 J/m² off (root mean square), but the 24 of a metal on a carbide, nitride or boride, mostly measured as liquid drops and then raised by 28% (the median by which the solid metals' calculated surface energies exceed their liquids' measured surface tensions), were 1.3 J/m² too high on average, and their differences hardly beat predicting none (1.15 against 1.26 J/m²). The work functions of 41 faces, nearly all of elements, were 0.31 eV off, and 0.11 eV too low on average. Works between other compounds, and the distance, are unchecked. About a fifth of the library was added after this comparison: most of its magnets, ordered alloys and semimetals, every crystal of over 24 atoms, and those with Pr, Nd or a noble gas.", "properties": {"work of separation": {"bar": "missed, with an error in a change of 1.18 J/m², against a bar of 0.45 and 1.44 for predicting no change", "least_change_taken_as_resolved": "1.45 J/m²"}, "contact potential": {"bar": "missed, with an error in a change of 0.41 eV, against a bar of 0.30 and 0.82 for predicting no change", "least_change_taken_as_resolved": "0.45 eV"}}}, "warnings": ["Nothing tests how far the two crystals would react in time, or whether this interface could be grown. Other faces, endings or oxygen contents can give very different values."], "substrate": {"formula": "TiAl3", "space_group": "I4/mmm", "lattice_lengths_A": [3.816, 3.816, 8.548], "face": "(101)", "cells_in_the_ending": 1, "outer_planes_before_relaxing": "Al, Ti at 0.9 Å, Al at 1.7 Å, Al at 2.6 Å", "on_the_relaxed_bare_face": "each element's outermost atom lies at a depth of 0.0 Å for Al and 0.8 Å for Ti", "bare_work_function_eV": 4.47}, "film": {"formula": "Au", "space_group": "Fm-3m", "lattice_lengths_A": [4.112, 4.112, 4.112], "face": "(111)", "cells_in_the_ending": 1, "outer_planes_before_relaxing": "Au, Au at 2.4 Å", "note": "The lattice lengths are the unstrained crystal's, and the bare levels the strained film's.", "bare_work_function_eV": 5.28}, "fit": "5 cells of Au(111) on 2 of TiAl₃(101), with [1-21] along [11-1], in 35.7 Å² and 57 atoms; the film is strained by +1.7% and −4.1% in the plane and +1.6% along its normal", "values": {"work_of_separation_J_per_m2": 3.17, "shortest_distance_across_A": 2.45, "contact_potential_eV": 0.81}, "standard_errors": {}, "definitions": {"work_of_separation_J_per_m2": "The energy to part the interface into two relaxed slabs, with the film still strained.", "shortest_distance_across_A": "The shortest distance between an atom of the substrate and one of the film.", "contact_potential_eV": "The film's work function less the substrate's, on the bare faces that join."}, "search": ["the learned potential PET-MAD, with D3's dispersion, relaxed 32 placings of 2 pairs of endings, and has a work of separation of 3.16 J/m² for this one", "TiAl₃ ends, before relaxing and in one cell of its face, in Al, Ti at 0.9 Å, Al at 1.7 Å, Al at 2.6 Å"], "other_endings": ["in the same DFT with TiAl₃ ending in Al, Al at 0.9 Å, Ti at 1.7 Å, Al at 2.6 Å, which ranks 0.28 J/m² behind: contact potential +1.21 eV and work of separation 2.89 J/m², with a bare work function of 4.07 eV for TiAl₃ and Au–Al nearest across (its joined cell's furthest atom, of Au, moved 1.43 Å; less sure, for a rearranged joined cell and a slab that may have changed form)"], "bonding": "shortest distance across 2.45 Å (Au–Al, the film's atom first); contacts within 1.17 times their covalent radii and 0.7 Å of both atoms' shortest: Au–Al 16.8 per nm² at 2.45–2.75 Å, Au–Ti 14.0 per nm² at 2.68–3.02 Å", "structure": {"cell_A": [[-1.908, 4.681, 0.0], [-5.723, -4.681, 0.0], [0.0, 0.0, 38.4]], "symbols": "Al Al Ti Al Al Al Ti Al Al Al Ti Al Al Al Ti Al Al Al Ti Al Al Al Ti Al Al Al Ti Al Al Al Ti Al Au Au Au Au Au Au Au Au Au Au Au Au Au Au Au Au Au Au Au Au Au Au Au Au Au", "substrate_atoms": 32, "positions_from_the_learned_potential_A": [[-1.91, 3.54, 6.98], [-5.73, -2.82, 7.72], [-1.91, 0.01, 8.56], [-1.91, 2.73, 9.49], [-5.73, -3.9, 10.33], [-5.73, -1.16, 11.19], [-1.91, 1.57, 12.05], [-1.91, 4.3, 12.92], [-5.72, -2.33, 13.79], [-1.91, 0.4, 14.65], [-1.91, 3.13, 15.52], [-5.72, -3.5, 16.39], [-5.73, -0.75, 17.23], [-1.9, 1.95, 18.11], [-3.8, -0.03, 19.0], [-5.69, -1.89, 19.74], [-3.82, -1.14, 6.98], [-3.82, 1.86, 7.72], [-5.73, 0.01, 8.56], [-3.82, -1.95, 9.49], [-3.82, 0.78, 10.33], [-1.91, -1.16, 11.19], [-3.82, -3.11, 12.05], [-3.82, -0.38, 12.92], [-3.82, 2.35, 13.79], [-5.72, 0.4, 14.65], [-3.81, -1.54, 15.52], [-3.82, 1.18, 16.38], [-1.9, -0.77, 17.26], [-3.82, -2.74, 18.1], [-0.03, 0.01, 19.03], [-3.81, 2.71, 19.77], [-5.47, -4.34, 31.42], [-6.11, -2.78, 28.95], [-4.45, -3.11, 26.53], [-5.44, -4.41, 24.16], [-6.16, -2.95, 21.9], [-4.7, 1.28, 31.42], [-3.44, -1.85, 28.95], [-3.69, 2.51, 26.53], [-4.76, 1.27, 23.98], [-3.65, -1.64, 21.61], [-5.08, -1.53, 31.42], [-5.72, 0.02, 28.95], [-4.07, -0.3, 26.53], [-5.1, -1.53, 24.11], [-5.75, 0.36, 20.93], [-2.03, 2.22, 31.42], [-2.67, 3.77, 28.95], [-6.74, -1.23, 26.53], [-2.09, 2.17, 24.15], [-2.5, 3.7, 21.68], [-2.41, -0.59, 31.42], [-3.05, 0.96, 28.95], [-1.4, 0.64, 26.53], [-2.43, -0.61, 24.06], [-3.06, 0.98, 21.56]], "relaxed_positions_A": [[-1.91, 3.54, 6.98], [-5.73, -2.82, 7.72], [-1.91, 0.01, 8.56], [-1.91, 2.73, 9.49], [-5.73, -3.9, 10.33], [-5.73, -1.16, 11.19], [-1.91, 1.57, 12.05], [-1.91, 4.3, 12.92], [-5.72, -2.33, 13.79], [-1.91, 0.4, 14.66], [-1.91, 3.13, 15.54], [-5.73, -3.5, 16.4], [-5.72, -0.75, 17.28], [-1.9, 1.96, 18.14], [-3.76, -0.03, 19.05], [-5.71, -1.87, 19.83], [-3.82, -1.14, 6.98], [-3.82, 1.86, 7.72], [-5.73, 0.01, 8.56], [-3.82, -1.95, 9.49], [-3.82, 0.78, 10.33], [-1.91, -1.16, 11.19], [-3.82, -3.11, 12.05], [-3.82, -0.38, 12.92], [-3.82, 2.35, 13.79], [-5.72, 0.4, 14.67], [-3.81, -1.54, 15.53], [-3.81, 1.17, 16.41], [-1.9, -0.78, 17.29], [-3.83, -2.74, 18.13], [-0.06, -0.0, 19.07], [-3.84, 2.7, 19.85], [-5.45, -4.36, 31.48], [-6.09, -2.81, 29.0], [-4.43, -3.13, 26.59], [-5.46, -4.44, 24.24], [-6.13, -2.93, 22.0], [-4.68, 1.25, 31.48], [-3.42, -1.88, 29.0], [-3.67, 2.48, 26.59], [-4.78, 1.26, 24.0], [-3.7, -1.52, 21.68], [-5.06, -1.56, 31.48], [-5.71, -0.0, 29.0], [-4.05, -0.32, 26.59], [-5.1, -1.55, 24.21], [-5.73, 0.55, 20.81], [-2.01, 2.19, 31.48], [-2.65, 3.74, 29.0], [-6.72, -1.26, 26.59], [-2.11, 2.15, 24.21], [-2.43, 3.74, 21.69], [-2.39, -0.62, 31.48], [-3.03, 0.93, 29.0], [-1.38, 0.61, 26.59], [-2.44, -0.63, 24.14], [-3.04, 1.05, 21.64]], "largest_force_eV_per_A": 0.051}, "run_times": ["structure search with the learned potential PET-MAD and D3 (57 atoms): 103 s on 16 vCPUs (Intel Xeon).", "r²SCAN+rVV10 relaxation of a slab in our DFT code, 5 runs (25 to 57 atoms): 16 to 108 s each on 16 vCPUs (AMD EPYC, Intel Xeon).", "r²SCAN+rVV10 single point of a slab in our DFT code, 5 runs (25 to 57 atoms): 22 to 186 s each on 16 vCPUs (AMD EPYC, Intel Xeon)."]}